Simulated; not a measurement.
{"defect": "interstitial O", "place": "2.2 Å into the amorphous Al₂O₃ from interface 1, the upper (110) face of In₀.₅Ga₀.₅As under Al₂O₃", "stack": "Al₂O₃ on In₀.₅Ga₀.₅As(110)", "series": ["interstitial O in a stack of Al₂O₃ on In₀.₅Ga₀.₅As(110), by its depth at interface 1, the upper (110) face of In₀.₅Ga₀.₅As under Al₂O₃"], "model": "The clean cell has 262 atoms and is 11.8 × 12.5 Å in the plane. It repeats 18 Å of In₀.₅Ga₀.₅As and 12 Å of amorphous Al₂O₃, with no vacuum. The cell is a periodic stack of 18 Å of In₀.₅Ga₀.₅As(110), at its own r²SCAN lattice in the plane, and 12 Å of amorphous Al₂O₃, of about 3.2 g/cm³. The alloy is ordered, with In and Ga in alternate (110) planes, and Ga in the outer ones. The channel's two faces have 8 Ga–O, 4 As–Al, 2 Ga–H and 2 As–H bonds. The film has just enough oxygen to close every shell. The learned potentials NEP89 and PET-MAD melted the film and cooled it over about 110 ps, with restraints that kept the faces' chosen bonds, the layers and a small dipole, and kept it from crystallising. It was chosen from several such quenches for a clean gap and a weak field in the channel, in r²SCAN. r²SCAN made and undid 12 defects in it, to let it settle, and relaxed its atoms and its period. A real interface has many local structures, and this is only one model. Its faces' As was allowed to bond to the film's metal but not to O, which sets a large dipole. Six As and two Ga atoms there are threefold. In HSE06 the film's bands, and probably its defects' levels with them, lie 1.5 eV lower against the channel than on a cation-terminated (001) face, and the barrier for electrons is 1.2 eV in place of 2.8. Measured barriers are nearer the latter.", "method": "Plane-wave PAW DFT in our DFT code, with waves that fade out about a cutoff of 510 eV and end at 561, the one k-point (¼, ¼, ¼) and 0.01 eV of Gaussian smearing. The meta-GGA r²SCAN and the screened hybrid HSE06 each relaxed all the atoms, at a fixed lattice. The learned potential PET-MAD, which knows no charge, relaxed 80 starts near this site and proposed 32 forms. Rough neutral single points, and then the relaxed states' orbitals, suggested which charges could be stable with the Fermi level between about -1.6 and 1.4 eV on HSE06's scale below. No charge past ±4 was tried, nor past ±2 in a cell that differs from the clean one only by an O atom or an added H. r²SCAN relaxed the likeliest forms, and some that were built by rule, with the charge +2, +1, 0, −1 or −2. In each charge that it held, it also relaxed any new form among the lowest two that another learned potential found from those forms and 32 or more distortions. That search had two rounds, whose starts and forms are counted together, repeats included. The second had more and other distortions, and handed up to twice as many forms to r²SCAN. HSE06 relaxed the lowest of them and further starts, with the charge +2, +1, 0, −1 or −2. Each charge's lowest state was then solved again, in every functional, with a free spin and a search for lower electronic states. A charge counts only if it stays at the defect. Its periodic images are removed by this study's own solution of Komsa and Pasquarello's model, with a Gaussian charge and a fitted dipole between layers of calculated permittivity, lined up at the far atoms. As a check, HSE06 relaxed each state again in a cell of twice the area, without that search. A layer's band edges are calculated apart, in the same functional on a k-mesh, and lined up by the potential at its inner atoms. They are the bulk material's, and lack a thin layer's confinement, though a monolayer's are those of the lone sheet. A crystal's have r²SCAN's shift from spin–orbit coupling, which nothing else has, and a glass's lie in the tails of its bands. No energy has vibrations or temperature.", "known_errors": "Against 10 measured levels of dangling bonds at Si and SiC under SiO₂, HSE06 was 0.58 eV off on average (28% of the gap). That failed our check, as it did no better between like cases than predicting no change. On Si its +1/0 levels were on average 0.31 eV too low (28%), and its 0/−1 levels 0.13 eV too high (12%). On SiC those of a C adatom over a second-layer C, which may not be the measured centre, were 2.01 eV too high (62%). Against 46 measured levels of main-group defects in bulk crystals, placed in the middle of such stacks' channels, HSE06 gave a value for 43, and was 0.13 eV off on average (7% of the gap). That missed our marks, but beat predicting no change between like cases. Against 24 measured levels of transition metals placed likewise, HSE06 was 0.18 eV off on average (13% of the gap). That passed our check. Against 9 measured levels in insulators, which are less surely assigned, HSE06 gave a value for 7, and was 0.54 eV off on average (8% of the insulator's calculated gap), mostly too low. That missed our marks, but beat predicting no change between like cases. Against 36 measured valence offsets at insulators, HSE06 was 0.73 eV off on average (36% of their size), mostly too low. That missed our marks, but beat predicting no change between like cases. HSE06's isotropic hyperfine couplings were a median of 22% from 9 measured ones. That missed our marks, but beat predicting no change between like cases. This stack's HSE06 barrier for holes from In₀.₅Ga₀.₅As into amorphous Al₂O₃, as a mean over its interfaces, is 1.04 eV (39%) over one laboratory's measurement. This stack's HSE06 barrier for electrons from the valence edge of In₀.₅Ga₀.₅As into amorphous Al₂O₃, as a mean over its interfaces, is 1.63 eV (48%) under the median of 2 laboratories' measurements. A 4×4 k-mesh moved r²SCAN's formation energies of seven defects by up to 0.03 eV (about 1%) in a stack on Si that is 12 Å wide, and a Si vacancy's by 0.18 eV (about 5%) in one of 11 Å. The search for forms had one round unless the method says two, and it can miss a lower one, above all in a glass. After one round, a harder search put some charge over 0.1 eV lower in r²SCAN in 18 of 70 random defects, by 0.55 eV on average (19% of those formation energies) and up to 1.3. After two, a third round did so in 8 of 50 others, by 0.47 eV on average (23% of those formation energies) and up to 1.0. A state with fewer than two unpaired electrons had our DFT code's light search for lower electronic states, and its standard one lowered none of 180 such states. In 139 defects, VASP's r²SCAN levels on the same structures differed by 0.02 eV on average (0.8% of the first layer's HSE06 gap).", "notes": ["In HSE06 these atoms have left their sites in the clean stack, by up to 1.8 Å: in charge +2, +1 and 0, O217. The energies and levels of such a charge include that rearrangement.", "In HSE06's charge +2, +1 and 0 the stack has rebonded well beyond the defect, and an atom over 5 Å away has moved by over 1 Å. Its energy and levels include that rearrangement.", "A cell of twice the area moves HSE06's energy of charge +2 by +0.44 eV and −2 by -0.35 eV, so the values aren't converged to better than that.", "In a cell of twice the area, charge 0 relaxed to other bonds, which is part of its change there.", "The defect may have further levels in its own layer's wider gap, since a charge whose orbital lies in the bands of In₀.₅Ga₀.₅As can't be kept on it here.", "A level within about 1 eV of an edge of amorphous Al₂O₃ may be that of a carrier which the glass traps by itself, beside the defect.", "In charge +2 it lies 0.3 Å into the amorphous Al₂O₃ from interface 1, the upper (110) face of In₀.₅Ga₀.₅As under Al₂O₃.", "In charge +1 it lies 0.4 Å into the amorphous Al₂O₃ from interface 1, the upper (110) face of In₀.₅Ga₀.₅As under Al₂O₃.", "At a level outside the gap of In₀.₅Ga₀.₅As, one of the two charges would in time give its carrier to those bands. It stays at the defect here, since this thin cell's gap is wider or its own atoms hold it.", "In the cell of twice the area, the stack rearranged far from the defect in charge +1, so that gives no check."], "conventions": "Edges, levels and orbitals count from each functional's own valence edge of In₀.₅Ga₀.₅As, where that layer comes nearest to the defect. A formation energy has the Fermi level there, and exchanges atoms with O₂ molecules. Atoms keep their numbers in the clean stack. The near atoms' places count from the defect's centre, with z across the layers. Each is at its periodic image nearest that, so a bond may cross the cell's edge. An IAO charge is an atom's charge in our DFT code's intrinsic atomic orbitals. A distortion includes any shift of whole layers against each other, which so small a cell can exaggerate.", "band_edges_eV": {"HSE06": {"In₀.₅Ga₀.₅As": {"valence": 0.0, "conduction": 0.52}, "amorphous Al₂O₃": {"valence": -3.99, "conduction": 1.45}}, "HISS": {"In₀.₅Ga₀.₅As": {"valence": 0.0, "conduction": 0.84}, "amorphous Al₂O₃": {"valence": -4.58, "conduction": 1.93}}, "TASK": {"In₀.₅Ga₀.₅As": {"valence": 0.0, "conduction": 0.83}, "amorphous Al₂O₃": {"valence": -3.65, "conduction": 2.47}}, "r²SCAN": {"In₀.₅Ga₀.₅As": {"valence": 0.0, "conduction": 0.19}, "amorphous Al₂O₃": {"valence": -3.37, "conduction": 1.0}}, "G₀W₀ from HSE06, in the bulk crystal, on HSE06's scale, with no like correction to the defect's levels": {"known_error": "G₀W₀'s edges aren't shown to be better than the hybrids'. It has no vertex terms or vibrations, its gap of Si is 1.41 eV, or 26% over the 1.12 measured at room temperature, and a start from r²SCAN made seven crystals' gaps 6 to 15% narrower.", "In₀.₅Ga₀.₅As": {"valence": -0.53, "conduction": 0.14}}}, "lowest held charges as the Fermi level rises through the gap of In₀.₅Ga₀.₅As": {"HSE06": ["0"], "HISS": ["0", "−2"], "TASK": ["0", "−2"], "r²SCAN": ["0"]}, "charge_transition_levels": [{"charges": "+2/+1", "against In₀.₅Ga₀.₅As": {"over the conduction edge": ["HSE06", "HISS", "TASK", "r²SCAN"]}, "in_HSE06": {"both_charges_can_be_the_lowest": false, "mass_weighted_distortion_angstrom_root_u": 7.3, "that without the shift of the whole In₀.₅Ga₀.₅As against the rest": 5.7, "note": "The two charges differ in their bonds, so the distortion and any relaxation energy include that rebonding, which may have a barrier.", "from the edges of In₀.₅Ga₀.₅As, eV": {"under_conduction": -0.34}, "from the edges of amorphous Al₂O₃, eV": {"over_valence": 4.85, "under_conduction": 0.59}, "at the fixed atoms of charge +1": {"relaxation_energy_eV": 0.4}}}, {"charges": "+2/0", "against In₀.₅Ga₀.₅As": {"under the valence edge": ["HSE06", "HISS", "TASK", "r²SCAN"]}, "in_HSE06": {"both_charges_can_be_the_lowest": true, "mass_weighted_distortion_angstrom_root_u": 26.8, "that without the shift of the whole In₀.₅Ga₀.₅As against the rest": 23.6, "note": "The two charges differ in their bonds, so the distortion and any relaxation energy include that rebonding, which may have a barrier.", "from the edges of In₀.₅Ga₀.₅As, eV": {"under_conduction": 0.97}, "from the edges of amorphous Al₂O₃, eV": {"over_valence": 3.54, "under_conduction": 1.89}, "eV in a cell of twice the area": -0.67}}, {"charges": "+1/0", "against In₀.₅Ga₀.₅As": {"under the valence edge": ["HSE06", "HISS", "TASK", "r²SCAN"]}, "in_HSE06": {"both_charges_can_be_the_lowest": false, "mass_weighted_distortion_angstrom_root_u": 27.7, "that without the shift of the whole In₀.₅Ga₀.₅As against the rest": 24.3, "note": "The two charges differ in their bonds, so the distortion and any relaxation energy include that rebonding, which may have a barrier.", "from the edges of In₀.₅Ga₀.₅As, eV": {"under_conduction": 2.27}, "from the edges of amorphous Al₂O₃, eV": {"over_valence": 2.24, "under_conduction": 3.2}}}, {"charges": "0/−2", "eV": {"HSE06": 0.67, "HISS": 0.76, "TASK": 0.51, "r²SCAN": 0.41}, "against In₀.₅Ga₀.₅As": {"over the conduction edge": ["HSE06", "r²SCAN"], "in the gap": ["HISS", "TASK"]}, "in_HSE06": {"both_charges_can_be_the_lowest": true, "mass_weighted_distortion_angstrom_root_u": 19.0, "note": "The two charges differ in their bonds, so the distortion and any relaxation energy include that rebonding, which may have a barrier.", "from the edges of In₀.₅Ga₀.₅As, eV": {"over_valence": 0.67, "under_conduction": -0.15}, "from the edges of amorphous Al₂O₃, eV": {"over_valence": 4.66, "under_conduction": 0.78}, "eV in a cell of twice the area": 0.5}}], "charge_states": [{"charge": "+2", "in_HSE06": {"net_spin_moment_mu_B": 0, "atoms": [{"atom": "O263", "bonds_angstrom": {"As105": 1.81, "Ga104": 1.931, "Al125": 2.004}, "bond_angles_degrees": [97.0, 124.8, 137.4], "iao_charge": -0.75}, {"atom": "Ga104", "bonds_angstrom": {"O263": 1.931, "O113": 1.958, "O193": 2.077, "As93": 2.512, "As103": 2.797}, "iao_charge": 0.76}, {"atom": "As105", "bonds_angstrom": {"O217": 1.79, "O263": 1.81, "Ga106": 2.711, "In94": 2.759}, "bond_angles_degrees": [84.4, 104.6, 109.2, 110.6, 121.4, 126.0], "iao_charge": 0.91, "iao_charge_in_the_clean_stack": -0.25}, {"atom": "Al127", "bonds_angstrom": {"O248": 1.774, "O229": 1.807, "O196": 1.825, "O150": 1.832, "O200": 2.186}, "iao_charge": 1.35, "iao_charge_in_the_clean_stack": 1.31}, {"atom": "O239", "bonds_angstrom": {"Al201": 1.778, "Al225": 1.814, "Al173": 2.239}, "bond_angles_degrees": [84.7, 118.5, 147.4], "iao_charge": -0.9, "iao_charge_in_the_clean_stack": -0.89}, {"atom": "O137", "bonds_angstrom": {"Al136": 1.763, "Al216": 1.798}, "bond_angles_degrees": [88.9, 105.4, 125.0], "iao_charge": -0.89, "iao_charge_in_the_clean_stack": -0.87}, {"atom": "Al249", "bonds_angstrom": {"O248": 1.738, "O192": 1.756, "O241": 1.785, "O200": 1.834}, "bond_angles_degrees": [85.9, 86.7, 101.5, 113.9, 119.1, 151.5], "iao_charge": 1.36, "iao_charge_in_the_clean_stack": 1.35}, {"atom": "Al147", "bonds_angstrom": {"O193": 1.765, "O138": 1.774, "O113": 1.804, "O180": 1.813}, "bond_angles_degrees": [86.8, 100.6, 112.5, 113.5, 119.5, 125.5], "iao_charge": 1.36, "iao_charge_in_the_clean_stack": 1.31}], "new_bonds_angstrom": {"As99–Al189": 2.49, "Ga104–O193": 2.08, "Ga104–O263": 1.93, "As105–O217": 1.79, "As105–O263": 1.81, "Al123–O150": 1.97, "Al125–O263": 2.0, "Al173–O239": 2.24, "O176–Al222": 1.92, "O192–Al210": 1.86, "Al210–O262": 2.16, "Al225–O237": 1.93, "Al242–O245": 1.9}, "broken_bonds_angstrom": {"Al127–O239": 3.25, "O137–Al249": 2.62, "Al147–O176": 3.12, "O150–Al167": 2.88, "Al168–O217": 3.64, "O187–Al189": 3.01, "O192–Al225": 3.01, "Al205–O237": 2.51, "Al234–O245": 3.26, "Al238–O262": 3.17}, "largest_move_of_a_host_atom_angstrom": {"within 5 Å": 1.49, "beyond": 1.15}, "included_correction_for_periodic_images_eV": 0.1, "near_atoms_angstrom": {"O246": [-1.64, -0.19, -0.09], "Al125": [-1.02, -0.25], "Al250": [-1.6, 1.55, 0.19], "O199": [0.48, -2.12, 0.77], "Al173": [1.12, -1.09, 2.05], "O263": [0.12, -1.76, -1.9], "H112": [-0.91, 1.55, -1.9], "O254": [1.35, 0.7, 2.32], "O113": [2.68, 0.13, -1.08], "O239": [-0.85, 2.9], "O211": [-0.51, 2.97, 0.48], "Ga104": [1.74, -0.87, -2.47], "As103": [-0.02, 1.22, -3.08], "O237": [1.59, 1.78], "O192": [-2.07, -2.62, 0.97], "O185": [-2.98, 1.69, -0.92], "O138": [2.93, -1.42, 1.45], "Al225": [-2.62, -0.15, 2.6], "Al147": [3.51, -1.22, -0.22], "Al201": [0.1, 0.8, 3.73], "O217": [-1.87, -3.06, -1.44], "O193": [2.9, -2.28, -1.49], "As105": [-0.67, -3.13, -2.77], "O176": [3.84, 1.74, 0.71], "Al249": [-2.63, -3.18, 2.54], "O200": [-3.36, -1.86, 3.58], "O248": [-1.47, -3.36, 3.83], "O180": [5.3, -1.36, 0.04], "As93": [2.38, -0.74, -4.9], "O241": [-2.65, -4.82, 1.84], "Al127": [-2.02, -2.41, 5.21], "In94": [-2.15, -2.73, -5.06], "Ga106": [1.11, -5.13, -3.2], "O150": [-0.25, 5.7], "O229": [-2.82, -1.06, 6.11], "Al135": [-5.13, -2.18, 4.13], "O137": [-4.62, -4.07, 3.98], "O196": [-2.8, -3.8, 6.1], "Al216": [-4.46, -4.13, 5.77], "Al136": [-5.72, -5.39]}}, "change of HSE06's formation energy in a cell of twice the area, eV": 0.44, "higher_forms_without_the_electronic_search": {"r²SCAN": [{"eV_higher": 1.04, "net_spin_moment_mu_B": 0, "new_bonds_angstrom": {"As99–Al189": 2.49, "Ga104–O246": 2.09, "Ga104–O263": 1.86, "As105–O263": 1.81, "Al123–O150": 1.99, "Al125–O263": 1.9, "Al135–O137": 1.95, "O176–Al222": 1.89, "Al210–O262": 2.14, "Al225–O237": 1.9, "Al242–O245": 1.91}, "broken_bonds_angstrom": {"As93–Ga104": 3.48, "Ga104–As105": 3.53, "Al127–O239": 3.31, "O137–Al249": 2.73, "Al147–O176": 3.14, "O150–Al167": 2.84, "Al168–O217": 3.71, "O187–Al189": 2.93, "O192–Al225": 2.87, "Al205–O237": 2.62, "Al234–O245": 3.34, "Al238–O262": 3.23, "Al240–O246": 3.4}}, {"eV_higher": 1.24, "net_spin_moment_mu_B": 0, "new_bonds_angstrom": {"As99–Al189": 2.47, "Ga104–O263": 1.89, "As105–O217": 1.81, "As105–O263": 1.88, "Al123–O150": 1.98, "Al125–O263": 1.99, "Al135–O137": 2.0, "Al173–O239": 2.25, "O176–Al222": 1.92, "O192–Al210": 1.88, "Al210–O262": 2.14, "Al225–O237": 1.95, "Al242–O245": 1.91}, "broken_bonds_angstrom": {"Ga104–As105": 3.33, "As105–Ga106": 4.91, "Al127–O239": 3.22, "O137–Al249": 2.44, "Al147–O176": 3.12, "O150–Al167": 2.88, "Al168–O217": 3.76, "O187–Al189": 2.98, "O192–Al225": 2.94, "Al234–O245": 3.28, "Al238–O262": 3.25}}, {"eV_higher": 2.07, "net_spin_moment_mu_B": 0, "new_bonds_angstrom": {"Ga104–O263": 1.93, "As105–O263": 1.72, "H110–Al204": 1.93}, "broken_bonds_angstrom": {"Ga104–As105": 3.37}}]}}, {"charge": "+1", "in_HSE06": {"net_spin_moment_mu_B": 1, "atoms": [{"atom": "O263", "bonds_angstrom": {"As105": 1.805, "Al125": 1.931, "Ga104": 1.993}, "bond_angles_degrees": [98.8, 122.2, 137.3], "iao_charge": -0.76}, {"atom": "As103", "bonds_angstrom": {"H112": 1.521, "Ga107": 2.396, "In91": 2.665}, "bond_angles_degrees": [91.4, 94.0, 96.1], "iao_charge": -0.07, "iao_charge_in_the_clean_stack": -0.03}, {"atom": "Ga104", "bonds_angstrom": {"O263": 1.993, "O113": 2.004, "O193": 2.06, "As93": 2.638}, "bond_angles_degrees": [75.4, 92.6, 114.2, 116.4, 118.6, 126.1], "iao_charge": 0.64}, {"atom": "As105", "bonds_angstrom": {"O217": 1.791, "O263": 1.805, "Ga106": 2.695, "In94": 2.786}, "bond_angles_degrees": [84.3, 105.6, 108.5, 110.6, 122.5, 124.8], "iao_charge": 0.91, "iao_charge_in_the_clean_stack": -0.25}, {"atom": "Ga107", "bonds_angstrom": {"As103": 2.396, "As92": 2.408, "As108": 2.439}, "bond_angles_degrees": [113.6, 119.4, 119.8], "iao_charge": 0.27, "iao_charge_in_the_clean_stack": 0.34}, {"atom": "O115", "bonds_angstrom": {"Al243": 1.729, "Al234": 1.733}, "bond_angles_degrees": [131.5], "iao_charge": -0.93, "iao_charge_in_the_clean_stack": -0.87}, {"atom": "Al127", "bonds_angstrom": {"O248": 1.777, "O229": 1.813, "O196": 1.836, "O150": 1.841, "O200": 2.121}, "iao_charge": 1.34, "iao_charge_in_the_clean_stack": 1.31}, {"atom": "O239", "bonds_angstrom": {"Al201": 1.761, "Al225": 1.785}, "bond_angles_degrees": [119.8], "iao_charge": -0.91, "iao_charge_in_the_clean_stack": -0.89}], "new_bonds_angstrom": {"As99–Al189": 2.49, "Ga104–O193": 2.06, "Ga104–O263": 1.99, "As105–O217": 1.79, "As105–O263": 1.81, "Al123–O150": 1.98, "Al125–O263": 1.93, "O176–Al222": 1.86, "O192–Al210": 1.87, "Al210–O262": 2.13, "Al225–O237": 1.92, "Al242–O245": 1.89}, "broken_bonds_angstrom": {"Ga104–As105": 3.33, "Ga107–O115": 2.81, "Al127–O239": 3.16, "O137–Al249": 2.67, "Al147–O176": 3.18, "O150–Al167": 2.88, "Al168–O217": 3.66, "O187–Al189": 3.0, "Al205–O237": 2.5, "Al234–O245": 3.24, "Al238–O262": 3.18}, "largest_move_of_a_host_atom_angstrom": {"within 5 Å": 1.48, "beyond": 1.14}, "hirshfeld_spins": {"Ga104": 0.24, "As93": 0.12, "Ga82": 0.12, "As68": 0.05}, "hyperfine_couplings_MHz": [{"atom": "Ga104", "isotope": "Ga-69", "isotropic": 3952.8, "principal_values": [3937.0, 3946.3, 3975.0]}, {"atom": "As93", "isotope": "As-75", "isotropic": 1052.7, "principal_values": [1020.2, 1051.6, 1086.4]}, {"atom": "Ga82", "isotope": "Ga-69", "isotropic": 962.4, "principal_values": [935.4, 941.3, 1010.5]}, {"atom": "As68", "isotope": "As-75", "isotropic": 226.1, "principal_values": [211.1, 215.9, 251.4]}], "localised_orbitals": [{"eV": 0.44, "spin": "up", "filling": 1.0, "share_on_the_near_atoms": 0.5, "largest_shares": {"Ga104": 0.21, "As93": 0.13, "Ga82": 0.12, "As68": 0.05}}], "included_correction_for_periodic_images_eV": 0.0, "near_atoms_angstrom": {"O246": [-1.63, -0.2, -0.07], "Al125": [-0.99, -1.83, -0.24], "Al250": [-1.6, 1.54, 0.2], "O199": [0.51, -2.14, 0.81], "O263": [0.1, -1.83], "Al173": [1.24, -1.14, 2.05], "O254": [1.37, 0.64, 2.35], "O113": [2.76, 0.07, -0.92], "H112": [-1.01, 1.86, -2.02], "O211": [-0.51, 2.95, 0.52], "Ga104": [1.84, -0.94, -2.37], "O239": [-0.89, -0.48, 2.98], "As103": [-0.1, 1.3, -3.09], "O237": [1.58, 1.81], "O185": [-2.98, 1.67, -0.9], "O138": [3.0, -1.49, 1.51], "O115": [2.09, 2.87, -1.0], "Al225": [-0.14, 2.64], "Al201": [0.11, 0.75, 3.75], "Al243": [1.17, 3.65, 0.23], "O217": [-1.88, -3.08, -1.43], "Al234": [3.39, 1.72, -0.92], "O193": [2.92, -2.37, -1.36], "As105": [-3.09, -2.76], "O176": [3.9, 1.73, 0.81], "Ga107": [0.88, 3.45, -3.47], "O200": [-3.35, -1.9, 3.63], "O248": [-1.45, -3.41, 3.84], "As93": [2.24, -0.66, -4.97], "In91": [-1.94, 1.48, -5.01], "Al127": [-2.02, -2.42, 5.2], "Ga106": [1.09, -5.07, -3.21], "In94": [-2.13, -2.66, -5.09], "As108": [5.46, -2.89], "O150": [-0.25, -2.48, 5.71], "As92": [2.42, 3.5, -5.33], "O229": [-2.8, -1.07, 6.13], "O196": [-2.79, -3.82, 6.11]}}, "higher_forms_without_the_electronic_search": {"r²SCAN": [{"eV_higher": 0.74, "net_spin_moment_mu_B": 1, "new_bonds_angstrom": {"Ga104–O263": 1.91, "H110–Al204": 1.91}, "broken_bonds_angstrom": {"Ga104–As105": 3.31}}]}}, {"charge": "0", "formation_energy_eV": {"HSE06": -4.22, "HISS": -4.33, "r²SCAN": -4.41}, "in_HSE06": {"net_spin_moment_mu_B": 0, "atoms": [{"atom": "O263", "bonds_angstrom": {"Al173": 1.764, "Al250": 1.785, "Al125": 1.992}, "bond_angles_degrees": [95.9, 98.9, 121.0], "iao_charge": -0.91}, {"atom": "O137", "bonds_angstrom": {"Al136": 1.769, "Al216": 1.815, "Al135": 2.046}, "bond_angles_degrees": [86.6, 107.7, 119.3], "iao_charge": -0.88, "iao_charge_in_the_clean_stack": -0.87}, {"atom": "Al249", "bonds_angstrom": {"O248": 1.738, "O241": 1.792, "O192": 1.836, "O200": 1.847}, "bond_angles_degrees": [85.4, 90.2, 104.4, 106.7, 108.8, 157.2], "iao_charge": 1.35, "iao_charge_in_the_clean_stack": 1.35}, {"atom": "Al147", "bonds_angstrom": {"O193": 1.705, "O180": 1.786, "O113": 1.809, "O138": 1.815}, "bond_angles_degrees": [94.3, 96.6, 115.1, 115.4, 116.9, 120.2], "iao_charge": 1.33, "iao_charge_in_the_clean_stack": 1.31}, {"atom": "O176", "bonds_angstrom": {"Al160": 1.723, "Al234": 1.794, "Al173": 2.047}, "bond_angles_degrees": [92.2, 132.9, 133.6], "iao_charge": -0.91, "iao_charge_in_the_clean_stack": -0.89}, {"atom": "O150", "bonds_angstrom": {"Al127": 1.851, "Al123": 2.084}, "bond_angles_degrees": [89.7, 122.4, 138.3], "iao_charge": -0.9, "iao_charge_in_the_clean_stack": -0.89}, {"atom": "Al167", "bonds_angstrom": {"O214": 1.745, "O130": 1.761}, "bond_angles_degrees": [87.8, 89.6, 107.1, 114.1, 120.0, 138.4], "iao_charge": 1.36, "iao_charge_in_the_clean_stack": 1.34}, {"atom": "Al168", "bonds_angstrom": {"O227": 1.742, "O199": 1.754, "O187": 1.784, "O262": 1.787}, "bond_angles_degrees": [98.5, 104.1, 109.8, 112.0, 112.8, 117.7], "iao_charge": 1.37, "iao_charge_in_the_clean_stack": 1.34}], "new_bonds_angstrom": {"As99–Al189": 2.54, "Al123–O150": 2.08, "Al125–O263": 1.99, "Al132–O214": 1.99, "Al173–O176": 2.05, "Al173–O263": 1.76, "O192–Al210": 1.81, "Al210–O262": 1.97, "Al225–O246": 1.86, "Al250–O263": 1.78}, "broken_bonds_angstrom": {"O137–Al249": 2.33, "Al147–O176": 2.93, "O150–Al167": 2.6, "Al168–O217": 3.4, "Al173–O214": 3.14, "O187–Al189": 3.13, "O192–Al225": 2.94, "Al210–O217": 3.06, "Al238–O262": 3.31}, "largest_move_of_a_host_atom_angstrom": {"within 5 Å": 1.88, "beyond": 1.17}, "included_correction_for_periodic_images_eV": -0.13, "near_atoms_angstrom": {"O263": [0.0, 0.0, 0.0], "Al173": [1.28, 1.12], "Al250": [-1.24, 1.2], "Al125": [-1.08, -1.66, 0.24], "O246": [-2.18, -0.39, 0.96], "O199": [0.44, 1.02], "H112": [-0.8, 1.44, -2.0], "O254": [0.87, 0.66], "O176": [2.51, 1.14, 0.73], "O211": [-0.39, 2.88, 0.4], "O185": [-2.54, 1.21, -0.86], "O217": [-1.17, -2.3, -1.41], "O113": [2.94, 0.08, -1.46], "Ga104": [1.65, -0.61, -2.83], "O138": [2.87, -1.4, 1.21], "O237": [-2.12, 1.93, 1.89], "As103": [0.08, 1.36, -3.2], "Al160": [2.2, 1.84, 2.28], "Al147": [3.51, -1.34, -0.48], "O192": [-2.26, -2.86, 1.05], "Al234": [3.29, 1.76, -0.75], "Al168": [0.58, -3.94, 0.99], "O193": [2.9, -2.5, -1.58], "O214": [1.46, -2.29, 3.67], "O262": [-0.65, -4.72, -0.03], "O187": [-4.63, 0.64], "Al249": [-2.85, -3.44, 2.69], "O227": [0.13, -4.65, 2.52], "O130": [0.95, 0.29, 5.2], "O248": [-1.53, -3.36, 3.82], "O159": [3.41, -0.86, 4.01], "Al123": [0.23, -3.55, 4.03], "Al167": [1.92, -1.15, 4.92], "O200": [-3.64, -1.99, 3.51], "O180": [5.23, -1.5, -0.06], "Al127": [-1.91, -2.04, 4.96], "O241": [-2.74, -5.08, 1.99], "O150": [-0.24, -2.37, 5.68], "O151": [2.35, -1.18, 6.61], "Al135": [-5.42, -2.21, 4.06], "O137": [-4.72, -4.12, 3.89], "Al143": [0.05, -2.36, 7.43], "Al216": [-4.48, -4.07, 5.69], "Al136": [-5.85, -5.44, 3.54]}}, "change of HSE06's formation energy in a cell of twice the area, eV": -0.01, "higher_forms_without_the_electronic_search": {"HSE06": [{"eV_higher": 0.11, "net_spin_moment_mu_B": 0, "new_bonds_angstrom": {"Ga104–O193": 2.16, "Al123–O150": 2.17, "Al125–O263": 2.01, "Al132–O214": 2.18, "Al173–O263": 1.84, "O192–Al210": 1.8, "Al210–O262": 2.01, "Al225–O246": 1.85, "Al250–O263": 1.8}, "broken_bonds_angstrom": {"Al168–O217": 3.48, "O187–Al189": 2.97, "O192–Al225": 2.94, "Al210–O217": 3.12, "Al238–O262": 3.36}}], "r²SCAN": [{"eV_higher": 0.08, "net_spin_moment_mu_B": 0, "new_bonds_angstrom": {"As105–O217": 1.78, "Al125–O263": 2.01, "Al132–O214": 2.18, "Al173–O263": 1.84, "O192–Al210": 1.8, "Al210–O262": 2.01, "Al225–O246": 1.85, "Al250–O263": 1.8}, "broken_bonds_angstrom": {"Al168–O217": 3.49, "O187–Al189": 2.94, "O192–Al225": 2.93, "Al210–O217": 3.1, "Al238–O262": 3.38}}, {"eV_higher": 0.7, "net_spin_moment_mu_B": 0, "new_bonds_angstrom": {"As99–Al189": 2.54, "Ga104–O263": 1.92, "As105–O217": 1.79, "Al123–O150": 2.01, "Al125–O263": 1.94, "Al135–O137": 1.98, "Al173–O239": 2.2, "O176–Al222": 1.93, "Al210–O262": 1.98, "Al225–O237": 1.83, "Al225–O246": 1.92, "Al242–O245": 2.08, "Al250–O263": 1.83}, "broken_bonds_angstrom": {"As93–Ga104": 2.94, "Al127–O239": 3.27, "O137–Al249": 2.74, "Al147–O176": 3.1, "O150–Al167": 2.9, "Al168–O217": 3.44, "O187–Al189": 2.99, "O200–Al225": 2.77, "Al210–O217": 2.66, "Al234–O245": 3.19, "O237–Al250": 2.59, "Al238–O262": 3.28}}, {"eV_higher": 2.49, "net_spin_moment_mu_B": 0, "new_bonds_angstrom": {"As105–O263": 1.76, "H110–Al204": 1.92, "Al168–O263": 1.81}}, {"eV_higher": 2.59, "net_spin_moment_mu_B": 0, "new_bonds_angstrom": {"As99–Al189": 2.49, "Ga104–O263": 2.13, "As105–O217": 1.81, "As105–O263": 1.79, "Al123–O150": 1.99, "Al125–O263": 1.87, "Al135–O137": 1.97, "O176–Al222": 1.83, "O192–Al210": 1.88, "Al210–O262": 2.14, "Al225–O237": 1.92, "Al242–O245": 1.88}, "broken_bonds_angstrom": {"As103–Ga104": 3.14, "Ga104–As105": 3.4, "Ga107–O115": 2.99, "Al127–O239": 3.08, "O137–Al249": 2.66, "Al147–O176": 3.26, "O150–Al167": 2.86, "Al168–O217": 3.69, "O187–Al189": 2.98, "O192–Al225": 3.07, "Al205–O237": 2.49, "Al234–O245": 3.22, "Al238–O262": 3.19}}, {"eV_higher": 2.68, "net_spin_moment_mu_B": 0, "new_bonds_angstrom": {"Ga104–O263": 1.87, "As105–O263": 1.81, "H110–Al204": 1.9}, "broken_bonds_angstrom": {"Ga104–As105": 3.38}}]}}, {"charge": "−2", "formation_energy_eV": {"HSE06": -2.88, "HISS": -2.81, "r²SCAN": -3.6}, "in_HSE06": {"net_spin_moment_mu_B": 0, "atoms": [{"atom": "O263", "bonds_angstrom": {"Al173": 1.714, "Al250": 1.756}, "bond_angles_degrees": [121.4], "iao_charge": -0.95}, {"atom": "Al173", "bonds_angstrom": {"O263": 1.714, "O199": 1.756, "O138": 1.804, "O254": 1.826}, "bond_angles_degrees": [95.4, 98.3, 102.9, 103.6, 127.2, 133.8], "iao_charge": 1.32, "iao_charge_in_the_clean_stack": 1.36}, {"atom": "O214", "bonds_angstrom": {"Al167": 1.772, "Al123": 1.787, "Al132": 1.945}, "bond_angles_degrees": [94.2, 120.6, 133.1], "iao_charge": -0.89, "iao_charge_in_the_clean_stack": -0.88}], "new_bonds_angstrom": {"Al132–O214": 1.95, "Al173–O263": 1.71, "Al225–O246": 2.11, "Al250–O263": 1.76}, "broken_bonds_angstrom": {"Al173–O214": 2.86}, "largest_move_of_a_host_atom_angstrom": {"within 5 Å": 0.97, "beyond": 0.31}, "localised_orbitals": [{"eV": -2.77, "spin": "both", "filling": 1.0, "share_on_the_near_atoms": 0.55, "largest_shares": {"O263": 0.39}}], "included_correction_for_periodic_images_eV": 0.3, "near_atoms_angstrom": {"O263": [0.26, 0.27, 0.09], "Al250": [-1.23, 1.16, 0.35], "Al173": [0.96, -0.69, 1.32], "O246": [-2.17, -0.42, 0.79], "O199": [0.1, -2.21, 1.17], "H112": [-0.78, 1.45, -2.09], "Al125": [-1.61, -2.06, 0.77], "O254": [0.97, 0.64, 2.58], "O211": [-0.49, 2.88, 0.29], "O185": [1.25, -0.89], "O138": [2.64, -1.34, 1.38], "O176": [3.13, 1.02, 0.55], "O237": [-2.14, 1.88, 1.83], "Ga104": [-0.81, -2.84], "As103": [0.14, 1.27, -3.26], "O113": [3.03, 0.23, -1.76], "O217": [-1.58, -3.56, -0.06], "O214": [1.32, -2.33, 3.63], "Al132": [3.11, -2.17, 2.9], "Al123": [0.18, -3.7, 3.78], "Al167": [1.65, -1.28, 5.02]}}, "change of HSE06's formation energy in a cell of twice the area, eV": -0.35, "higher_forms_without_the_electronic_search": {"r²SCAN": [{"eV_higher": 0.07, "net_spin_moment_mu_B": 0, "new_bonds_angstrom": {"Al123–O150": 2.14, "Al132–O214": 1.99, "Al173–O263": 1.72, "Al225–O246": 2.1, "Al250–O263": 1.76}, "broken_bonds_angstrom": {"O150–Al167": 2.48, "Al168–O217": 2.94, "Al173–O214": 2.88}}]}}], "to_add_to_HSE06's_formation_energies_eV": {"with O from amorphous Al₂O₃ that is in equilibrium with the element Al": 5.0}, "charges_tried_and_not_held": {"HSE06": {"−1": "the charge or a change of bonds went elsewhere in the stack"}, "r²SCAN": {"−1": "the charge or a change of bonds went elsewhere in the stack"}}, "agreement_of_the_functionals": {"formation_energies_of_one_sign": "4 of 4"}, "run_times": ["r²SCAN relaxation in our DFT code (262 atoms): 150 s on 16 vCPUs (AMD EPYC).", "search of the defect's forms with the learned potential PET-MAD, 2 runs (263 atoms): 557 to 625 s each on 16 vCPUs (AMD EPYC).", "r²SCAN single point with a search for lower states in our DFT code (262 atoms): 126 s on 32 vCPUs (AMD EPYC).", "r²SCAN rough single points on the proposed forms in our DFT code, 4 runs (263 atoms): 247 to 259 s each on 16 vCPUs (AMD EPYC 9755).", "r²SCAN relaxation in our DFT code, 35 runs (262 to 263 atoms): 15 to 44 s each on one H100.", "relaxations with a learned potential, and not DFT, 8 runs (263 atoms): 11 to 21 s each on one shared H100.", "r²SCAN single point with a search for lower states in our DFT code, 5 runs (263 atoms): 15 to 22 s each on one H100.", "HSE06 relaxation in our DFT code, 2 runs (262 to 524 atoms): 30 to 64 s each on one H200.", "HSE06 single point with a search for lower states in our DFT code (262 atoms): 59 s on one H200.", "HSE06 relaxation in our DFT code, 10 runs (263 to 525 atoms): 25 to 236 s each on one H100.", "HSE06 single point with a search for lower states in our DFT code, 5 runs (263 atoms): 56 to 75 s each on one H100.", "HISS single point with a search for lower states in our DFT code, 5 runs (262 to 263 atoms): 72 to 85 s each on one H100.", "TASK single point with a search for lower states in our DFT code, 4 runs (263 atoms): 18 to 36 s each on one H100.", "TASK single point with a search for lower states in our DFT code (262 atoms): 118 s on 32 vCPUs (AMD EPYC)."]}